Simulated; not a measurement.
{"formula": "Y4Al2O", "space_group": "I4/mmm", "property": "optical response and colour of a metal", "method": {"name": "r²SCAN", "program": "dft", "known_error": "In our tests on 21 metals, its reflectance near 633 nm missed the measured one by 4 percentage points in the median, but by 19 to 28 in copper, TiN and AuAl₂, and in an earlier test by 38 in VN."}, "notes": ["The spectrum is that of independent particles, without local fields or spin–orbit coupling. The free electrons' damping isn't calculated, but taken as 0.1 eV. The transitions between bands are smeared by 0.1 eV, and their lifetimes, which would smooth peaks and dips, are left out.", "A reflectance is a flat surface's at normal incidence, and the colour is that of its mirror reflection in daylight. They and ε are means over polarisations. The film is free-standing and has that mean ε, and the sunlight is AM1.5G. The sphere is far smaller than the wavelength, and a value for a range is a mean over photon energy. The dip is the lowest clear local minimum from 390 to 750 nm, and its place is only rough.", "The lowest plasmon is taken as the first energy at which ε₁ rises through zero with an ε₂ under 2, or under 5 if that zero is sharp. The strongest peak of energy loss can lie far higher. Over 8 eV ε₁ often grazes zero, so the plasmon can be many eV wide, and another zero could have counted. Its energy hasn't been tested against measurement."], "values": {"unscreened_plasma_energy_of_free_electrons_eV": 1.62, "least_unscreened_plasma_energy_over_polarisations_eV": 1.5, "polarisation_of_plasmon_and_onset": "along c", "lowest_plasmon_eV": 12.34, "interband_onset_eV": null, "reflectance_percent": {"450 nm": 47, "550 nm": 45, "633 nm": 54, "650 nm": 54}, "permittivity_at_633_nm": {"ε1": -3.3, "ε2": 15}, "dip_in_reflectance": {"wavelength_nm": 390, "reflectance_percent": 36}, "interband_ε2": {"0.5 eV": 27, "0.75 eV": 40, "1 eV": 36, "1.25 eV": 36, "1.5 eV": 18, "2 eV": 14, "3 eV": 7.4, "5 eV": 6.0}, "plasmonic_quality_−ε1/ε2_at_633_nm": 0.22, "colour_CIELAB": {"L*": 75, "a*": 4, "b*": 2, "C*": 4}, "sunlight_absorbed_by_an_opaque_piece_percent": 47, "daylight_through_a_10_nm_film_percent": 35, "width_of_hyperbolic_range_eV": 0.0, "absorption_of_a_small_sphere_in_water_um2_per_um3": {"400 to 700 nm": 24, "700 to 1350 nm": 6.0}, "mean_interband_ε2_from_800_to_2500_nm": 33}, "structure": {"cell": {"a": 4.583, "c": 16.069}, "sites": [["Y", "4c", 0, 0.5, 0], ["Y", "4e", 0, 0, 0.1697], ["Al", "4e", 0, 0, 0.3641], ["O", "2a", 0, 0, 0]], "relaxed_in": "r²SCAN", "starting_structure": "a calculated one from the Alexandria database"}, "ground_state": {"method": "r²SCAN", "program": "dft", "energy_above_hull_meV_per_atom": 81, "magnetic_order": "none"}, "notes_on_the_results": {"notes": ["The free electrons' plasma energy is 1.62 eV (1.5 across c and 1.8 along c). The plasmon is given for light polarised along c, where the crystal conducts best. That polarisation's ε₁ first rises through zero at 0.28 eV, but with an ε₂ of 37 that is too damped to count as a plasmon. The lowest zero that is sharp, or has little loss, is the plasmon at 12.34 eV.", "Up to 8 eV, the mean ε₂ of the transitions between bands has local peaks of 41 at 0.8 eV and 6.5 at 5.2 eV. For light polarised along c, the ε₂ of the transitions between bands is already over 1 at 0.3 eV, the lowest energy that is looked at, so no onset is given. A clear window, in which it stays under 1 just above the plasmon, is looked for only where the plasmon lies under 5 eV.", "At 633 nm, depending on the polarisation, it reflects 51% across c and 59% along c, a contrast of 7 points by the unrounded values.", "Between 0.5 and 5 eV, a small sphere of it in water absorbs with its most prominent peak at 4.52 eV, where its cross-section for each volume is 78 μm² per μm³ and ε is −1.9 + 4.8i for the polarisation that absorbs most. The sphere's plasmon needs ε₁ near −3.5 and a small ε₂.", "From 3.80 eV to 5.82 eV, ε₁ is negative for one polarisation and positive for another, and that is the widest of several such stretches. But to count as hyperbolic it has to be larger in size than ε₂ in both, and no such range is 0.05 eV wide. Within that stretch it comes nearest at 4.36 eV, where ε is −3.0 + 7.3i across c and 1.6 + 4.9i along c."]}, "run_times": {"this_property": ["r²SCAN single point with independent-particle optics (7 atoms, 400 k-points, 68 empty bands): 8.8 min on 4 vCPUs (AMD EPYC)."]}}